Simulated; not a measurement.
{"material": "amorphous Si₆₉Zn₃₁ oxide", "family": "silicate glasses and oxynitrides", "design": {"base": "Si", "second": "Zn", "second_percent": 31, "third": null, "third_percent": 0, "fourth": null, "fourth_percent": 0, "nitrogen": 0}, "nominal_atomic_percent": {"O": 62.83, "Si": 25.65, "Zn": 11.52}, "method": "One cell of this glass, which learned potentials quenched from the melt and DFT then relaxed. One cell's values scatter about the glass's. Springs kept the hot anions from pairing. So fast a quench leaves more disorder than a real glass has, and the composition may really crystallise or unmix. VASP then calculated the cells in r²SCAN+rVV10 at one k-point, without spin. A cell counts as relaxed if no force is over 0.15 eV/Å. A learned potential proposes how the ions follow a strain or a field, and directions in which it slides are pinned. That can leave one cell's modulus a fifth too high. The moduli are Voigt's averages, an upper bound. Neighbours are counted within 1.32 times the cation's usual distance to its three nearest anions, and their means are over the cations. The mean bond length averages each kind of bond's median. The formation energy is from the elements' crystals and molecules, whose runs had their own cutoff and k-meshes, with no correction. The electrons' responses are plain r²SCAN's. The spectrum is of independent electrons on a finer mesh, with the empty bands raised by HSE06's shift. Tauc's line is fitted where α is 30,000 to 200,000 per cm, and no gap is given where it ends well below the cells' lowest transitions. The index is at 633 nm, from ε∞ in a finite field, with that spectrum's dispersion.", "check_against_measurements": {"summary": "Against measurements on dense films and bulk glasses of oxides and oxynitrides, this method's mean error, and its root-mean-square error in a change, were: density 1% low and 5% (45 cases); Young's modulus 18% low and 21% (29 cases); index 1% high and 3% (34 cases); dielectric constant κ 3% low and 37% (76 cases); Tauc gap 13% low and 23% (31 cases, and 1 with no value). Over amorphous materials of all sorts, they were 1% high and 2% for 50 bond lengths, and 1% high and 13% for 53 coordination numbers. No formation energy or thermal conductivity was compared.", "properties": {"density": {"bar": "met", "least_change_taken_as_resolved": "12%"}, "Young's modulus": {"bar": "missed, with an error in a change of 21% (23% among films), against a bar of 11% and 64% for predicting no change", "least_change_taken_as_resolved": "26%"}, "refractive index": {"bar": "missed, with an error in a change of 4.1% among films, against a bar of 3.5% and 19% for predicting no change", "least_change_taken_as_resolved": "7%"}, "dielectric constant κ": {"bar": "missed, with an error in a change of 37% (45% among films), against a bar of 15% and 90% for predicting no change", "least_change_taken_as_resolved": "57%"}, "Tauc gap": {"bar": "missed, with an error in a change of 23%, against a bar of 9% and 39% for predicting no change", "least_change_taken_as_resolved": "26%"}, "mean bond length": {"bar": "missed, with an error in a change of 2.7% among films, against a bar of 2% and 22% for predicting no change", "least_change_taken_as_resolved": "4%"}, "mean coordination number": {"bar": "missed, with an error in a change of 13% (15% among films), against a bar of 10% and 69% for predicting no change", "least_change_taken_as_resolved": "17%"}}}, "atoms_in_the_cell": {"O": 64, "Si": 26, "Zn": 12}, "density_g_per_cm3": 2.9, "youngs_modulus_gpa": 66.76, "mean_coordination": 3.974, "mean_bond_length_angstrom": 1.73, "formation_energy_ev_per_atom": -2.624, "bulk_modulus_gpa": 47.112, "shear_modulus_gpa": 26.412, "failures": [], "structure_from_the_learned_potential": {"cubic_cell_side_angstrom": 11.363, "positions_angstrom": {"O": [[10.168, 1.411, 1.618], [0.806, 4.476, 2.082], [2.202, 11.057, 9.695], [7.773, 0.952, 0.432], [2.572, 3.677, 3.898], [0.293, 2.557, 9.072], [3.195, 10.376, 6.276], [5.733, 11.29, 5.973], [7.311, 11.132, 9.439], [8.659, 6.179, 7.982], [5.178, 3.573, 3.584], [2.369, 8.522, 8.922], [8.291, 6.042, 5.313], [1.114, 5.901, 5.419], [3.634, 1.884, 10.543], [2.64, 1.801, 8.129], [7.573, 4.192, 1.261], [7.685, 4.054, 6.705], [4.69, 8.141, 2.351], [8.226, 10.7, 3.724], [0.393, 1.446, 6.67], [0.945, 10.702, 4.792], [6.212, 6.614, 0.935], [0.859, 1.893, 3.098], [9.823, 6.127, 1.968], [10.644, 8.352, 0.761], [0.084, 3.678, 4.633], [9.733, 8.574, 3.204], [3.166, 7.074, 4.234], [0.11, 9.555, 9.947], [7.049, 7.923, 9.043], [3.12, 6.975, 6.841], [6.288, 6.98, 6.704], [7.647, 8.482, 4.888], [9.985, 3.428, 10.965], [4.687, 0.157, 8.977], [1.295, 1.772, 0.543], [3.686, 5.375, 2.262], [1.398, 8.45, 5.61], [3.525, 2.841, 1.584], [0.674, 7.628, 2.769], [10.302, 4.88, 6.569], [0.699, 10.882, 1.885], [9.111, 10.125, 11.083], [2.541, 6.574, 0.196], [7.803, 1.392, 6.775], [5.655, 9.121, 0.136], [1.347, 3.851, 7.022], [7.814, 1.923, 3.511], [5.87, 6.675, 4.185], [0.186, 5.727, 10.624], [7.949, 5.82, 10.485], [9.68, 1.007, 9.924], [9.523, 7.856, 9.796], [5.3, 9.248, 7.479], [2.335, 4.062, 10.886], [9.079, 3.062, 8.526], [0.923, 10.177, 7.522], [2.325, 5.859, 9.045], [4.633, 7.124, 8.868], [4.841, 9.001, 4.837], [5.556, 4.608, 10.967], [7.297, 8.671, 2.237], [6.407, 2.54, 8.57]], "Si": [[8.753, 5.264, 6.665], [2.603, 2.673, 0.273], [0.378, 4.577, 5.961], [10.142, 2.539, 9.627], [10.198, 8.976, 10.737], [1.624, 9.986, 6.081], [2.191, 7.065, 5.534], [7.029, 7.038, 5.265], [1.386, 9.812, 9.035], [1.15, 2.377, 7.702], [3.824, 3.875, 2.857], [4.632, 7.693, 3.9], [7.755, 2.745, 7.652], [1.734, 5.57, 10.538], [6.009, 8.222, 1.372], [5.824, 7.805, 8.001], [8.452, 0.139, 10.534], [10.495, 7.539, 2.15], [8.316, 6.931, 9.345], [1.059, 3.534, 3.341], [3.257, 0.832, 9.267], [8.222, 9.115, 3.507], [0.372, 1.047, 1.701], [3.059, 7.142, 8.451], [4.775, 10.01, 6.103], [6.926, 5.283, 0.247]], "Zn": [[5.715, 10.32, 10.15], [0.526, 1.201, 4.885], [8.517, 0.575, 2.308], [8.761, 2.641, 0.809], [6.329, 0.516, 7.833], [0.678, 9.557, 3.193], [10.621, 4.956, 0.703], [6.866, 3.39, 2.949], [4.268, 5.833, 0.479], [1.913, 6.271, 2.116], [5.306, 3.02, 9.977], [7.283, 0.802, 4.964]]}}, "structure_relaxed_by_dft": {"cubic_cell_side_angstrom": 11.328, "positions_angstrom": {"O": [[10.129, 1.4, 1.595], [0.812, 4.472, 2.059], [2.212, 11.017, 9.678], [7.737, 0.945, 0.426], [2.564, 3.671, 3.883], [0.313, 2.566, 9.064], [3.181, 10.371, 6.273], [5.728, 11.255, 5.93], [7.316, 11.076, 9.392], [8.652, 6.184, 7.941], [5.17, 3.549, 3.593], [2.359, 8.491, 8.88], [8.261, 6.014, 5.279], [1.082, 5.893, 5.392], [3.626, 1.89, 10.493], [2.627, 1.78, 8.083], [7.551, 4.194, 1.264], [7.642, 4.048, 6.698], [4.667, 8.127, 2.336], [8.202, 10.673, 3.732], [0.346, 1.463, 6.655], [0.934, 10.69, 4.781], [6.194, 6.607, 0.922], [0.856, 1.883, 3.065], [9.78, 6.087, 2.01], [10.603, 8.294, 0.786], [0.077, 3.652, 4.605], [9.703, 8.545, 3.23], [3.134, 7.037, 4.196], [0.125, 9.52, 9.953], [7.024, 7.901, 9.018], [3.115, 6.945, 6.804], [6.251, 6.937, 6.686], [7.594, 8.457, 4.889], [9.955, 3.42, 10.96], [4.691, 0.164, 8.935], [1.29, 1.756, 0.519], [3.704, 5.358, 2.238], [1.397, 8.439, 5.598], [3.516, 2.825, 1.578], [0.681, 7.597, 2.787], [10.261, 4.831, 6.549], [0.68, 10.829, 1.87], [9.097, 10.1, 11.088], [2.519, 6.569, 0.184], [7.822, 1.388, 6.751], [5.635, 9.107, 0.128], [1.36, 3.841, 6.984], [7.83, 1.94, 3.482], [5.837, 6.634, 4.161], [0.156, 5.718, 10.578], [7.937, 5.796, 10.442], [9.667, 1.001, 9.894], [9.493, 7.849, 9.773], [5.28, 9.221, 7.456], [2.323, 4.059, 10.855], [9.067, 3.075, 8.515], [0.902, 10.162, 7.513], [2.297, 5.83, 9.003], [4.612, 7.092, 8.85], [4.795, 8.957, 4.83], [5.541, 4.597, 10.918], [7.279, 8.647, 2.236], [6.413, 2.511, 8.565]], "Si": [[8.722, 5.247, 6.639], [2.596, 2.664, 0.265], [0.372, 4.555, 5.932], [10.124, 2.54, 9.617], [10.173, 8.944, 10.735], [1.61, 9.976, 6.072], [2.172, 7.044, 5.506], [6.99, 7.0, 5.247], [1.382, 9.781, 9.018], [1.143, 2.375, 7.679], [3.824, 3.86, 2.849], [4.603, 7.66, 3.878], [7.749, 2.736, 7.639], [1.708, 5.557, 10.498], [5.988, 8.209, 1.364], [5.799, 7.775, 7.979], [8.438, 0.134, 10.502], [10.463, 7.501, 2.185], [8.298, 6.917, 9.311], [1.056, 3.522, 3.313], [3.256, 0.827, 9.227], [8.191, 9.087, 3.517], [0.367, 1.032, 1.676], [3.043, 7.107, 8.415], [4.755, 9.987, 6.081], [6.907, 5.276, 0.24]], "Zn": [[5.708, 10.293, 10.104], [0.5, 1.223, 4.863], [8.502, 0.548, 2.293], [8.704, 2.637, 0.822], [6.339, 0.493, 7.785], [0.683, 9.525, 3.197], [10.577, 4.951, 0.711], [6.868, 3.419, 2.97], [4.247, 5.821, 0.443], [1.929, 6.264, 2.114], [5.297, 2.995, 9.949], [7.294, 0.811, 4.942]]}}, "run_times": ["melt and quench on the learned potential PET-MAD-S 1.6 (with VASP's single points, to correct its pressure), 4 runs (100 to 102 atoms): 5,857 to 10,938 s each on 4 vCPUs (AMD EPYC).", "r²SCAN+rVV10 relaxation in VASP, 6 runs (100 to 102 atoms): 883 to 4,000 s each on 16 vCPUs (AMD EPYC, Intel Xeon).", "r²SCAN response to a field in VASP, 4 runs (100 to 102 atoms): 918 to 1,929 s each on 16 vCPUs (AMD EPYC, Intel Xeon).", "r²SCAN+rVV10 force constants in VASP, 4 runs (100 to 102 atoms): 1,278 to 2,131 s each on 16 vCPUs (AMD EPYC, Intel Xeon).", "r²SCAN+rVV10 elastic constants in VASP, 6 runs (100 to 102 atoms): 1,545 to 2,625 s each on 16 vCPUs (AMD EPYC, Intel Xeon).", "HSE06 levels in VASP, 4 runs (100 to 102 atoms): 168 to 232 s each on 16 vCPUs (AMD EPYC).", "r²SCAN optical spectrum in VASP, 4 runs (100 to 102 atoms): 497 to 886 s each on 16 vCPUs (AMD EPYC, Intel Xeon).", "r²SCAN response to a field in VASP (again, by damped steps, as the Born charges had missed their sum rule) (102 atoms): 5,521 s on 16 vCPUs (AMD EPYC).", "melt and quench on the learned potential PET-MAD-S 1.6, 2 runs (102 atoms): 4,228 to 5,219 s each on 4 vCPUs (Intel Xeon)."]}